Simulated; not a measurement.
{"formula": "PdZnAl", "space_group": "I4mm", "property": "relaxed structure and formation energy", "method": {"name": "r²SCAN", "program": "dft", "known_error": "On alloys and other crystals with few anions or none in our tests, it missed measured formation enthalpies by 0.05 eV per atom and volumes by 1.5% on average. Its competing phases and elements may have used any of our builds. Put on one zero, their energies agreed within 0.13 meV per atom in nine of ten, but about one magnetic run in fifty ended in another state."}, "notes": ["A learned potential took the relaxation's first steps, and DFT finished it. No distortion of lower symmetry was looked for, except any that an order of spins or orbitals brings, so the crystal may be unstable against one.", "The hull is built from a list of measured and predicted phases of these elements, in the same method. Most of those were relaxed by a learned potential and then loosely by DFT, which in a few left the potential's cell as it was.", "In our tests the cohesive energies of 22 transition metals missed by 0.4 eV per atom on average, and a compound carries its elements' errors in proportion.", "The states at the Fermi level are averaged over about 0.1 eV.", "The formation energy is relative to fcc Pd (ferromagnetic in r²SCAN, unlike the real metal; the moments lower that metal by about 10 meV per Pd atom), hcp Zn and fcc Al.", "Our list of phases has no other structure of this formula, so none was compared."], "structure": {"cell": {"a": 3.18, "c": 8.419}, "sites": [["Pd", "2a", 0, 0, 0], ["Zn", "2a", 0, 0, 0.3303], ["Al", "2a", 0, 0, 0.6577]], "relaxed_in": "r²SCAN", "before_relaxation": {"source": "a calculated one from the Alexandria database", "space_group": "I4mm", "cell": {"a": 3.226, "c": 8.454}, "sites": [["Pd", "2a", 0, 0, 0], ["Zn", "2a", 0, 0, 0.3291], ["Al", "2a", 0, 0, 0.656]]}}, "values": {"formation_energy_eV_per_atom": -0.56, "energy_above_hull_meV_per_atom": 68, "cohesive_energy_eV_per_atom": 3.61, "band_gap_eV": 0.0, "states_at_fermi_level_per_eV_per_atom": 0.27, "unenhanced_sommerfeld_coefficient_mJ_per_K2_per_mol_of_atoms": 0.64, "density_g_per_cm3": 7.75, "volume_Å3_per_atom": 14.19, "magnetic_order": "none", "dimensions_of_bonding": 3, "is_polar": true, "nearest_neighbours_Å": {"Pd–Al": 2.61, "Pd–Zn": 2.66}, "neighbours": {"Pd": "5 Al (4 at 2.61 and 1 at 2.88 Å) and 5 Zn (4 at 2.66 and 1 at 2.78 Å)", "Zn": "5 Pd (4 at 2.66 and 1 at 2.78 Å) and 5 Al (4 at 2.68 and 1 at 2.76 Å)", "Al": "5 Pd (4 at 2.61 and 1 at 2.88 Å) and 5 Zn (4 at 2.68 and 1 at 2.76 Å)"}, "shortest_distances_of_other_pairs_Å": {"Pd–Pd": 3.18, "Zn–Zn": 3.18, "Al–Al": 3.18}, "lowest_mixture_of_other_formulas": [{"formula": "Pd2Zn11", "space_group": "I-43m", "share_of_atoms": 0.394, "formation_energy_eV_per_atom": -0.261, "structure_is_by_analogy": true}, {"formula": "Pd2Al3", "space_group": "P-3m1", "share_of_atoms": 0.303, "formation_energy_eV_per_atom": -0.804, "structure_is_from": "the Materials Project"}, {"formula": "PdAl", "space_group": "P2_13", "share_of_atoms": 0.303, "formation_energy_eV_per_atom": -0.926, "structure_is_from": "the Materials Project"}], "energy_above_that_mixture_meV_per_atom": 68}, "notes_on_the_results": {"notes": ["No lower state came from starting with parallel spins."]}, "run_times": {"relaxation_and_ground_state": ["The learned potential PET-MAD, first guess at the structure, which DFT may not use (3 atoms): 12 s on 4 vCPUs (AMD EPYC).", "r²SCAN single point, 4 runs (3 atoms): from 6 s (200 k-points, spin-polarised) to 14 s (864 k-points, spin-polarised, light settings) on 4 vCPUs (Intel Xeon), summing to 40 s.", "r²SCAN relaxation (3 atoms, 864 k-points, 6 steps): 14 s on 4 vCPUs (Intel Xeon).", "r²SCAN relaxation (3 atoms, 5,400 k-points, 5 steps): 11 s on 16 vCPUs (AMD EPYC).", "r²SCAN single point with band energies (3 atoms, 972 k-points, bands at 460 k-points): 14 s on 4 vCPUs (Intel Xeon).", "Together these used 8.3 vCPU-minutes."]}}